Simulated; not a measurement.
{"formula": "Na10Se4S", "space_group": "I4/m", "property": "Bader charges", "method": {"name": "r²SCAN+rVV10, with Bader's analysis of the density", "program": "our DFT code", "known_error": "In our tests on over 100 crystals, our DFT code's and VASP's mean charges of an element differed by 0.01 e in the median, and by about 0.3 e at most, in perchlorates, where our DFT code's match a calculation with all the electrons."}, "notes": ["A Bader charge is not an oxidation state: in a salt it's usually smaller, and in an alloy it also counts how the atoms share the space.", "Our own script averages the atoms' charges, and gives any maximum of the density on a bond between two like atoms of a non-metal or metalloid to those atoms.", "The remaining notes are on the crystal's structure and ground state.", "The gap in r²SCAN+rVV10 is typically 20 to 30% too narrow, by our tests."], "structure": {"cell": {"a": 10.587, "c": 6.697}, "sites": [["Na", "4d", 0, 0.5, 0.25], ["Na", "16i", 0.0985, 0.1963, 0.2453], ["Se", "8h", 0.2012, 0.3997, 0], ["S", "2a", 0, 0, 0]], "relaxed_in": "r²SCAN+rVV10", "starting_structure": "a calculated one from the Alexandria database"}, "values": {"mean_charges_e": {"Na": 0.83, "Se": -1.65, "S": -1.67}, "mean_basin_volumes_Å3": {"Na": 10.5, "Se": 55.0, "S": 49.8}}, "ground_state": {"method": "r²SCAN+rVV10", "program": "our DFT code", "energy_above_hull_meV_per_atom": 2, "magnetic_order": "none"}, "run_times": {"this_property": ["Our DFT code, r²SCAN+rVV10 single point with Bader charges (15 atoms, 96 k-points): 89 s on 4 vCPUs (Intel Xeon)."]}}